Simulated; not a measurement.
{"formula": "CeYPt2", "space_group": "Amm2", "property": "orbital make-up of the electronic states", "method": {"name": "r²SCAN, with Löwdin's projections of the states", "program": "our DFT code", "known_error": "In our tests on 61 crystals, our DFT code and VASP agreed within 0.05 eV on a centre and 1 point on a share nine times in ten, but another choice of orbitals often changes a share by 10 to 60% of itself, and typically moves a centre by 0.1 eV, or by 0.3 for an early metal's d and 0.7 for a metal's p."}, "notes": ["Our DFT code projects the states on free atoms' orbitals, made orthogonal by Löwdin's method, and our own script averages over energy, so counts and shares are approximate.", "A shell's centre is the mean energy of the middle 80% of its filled states, over all its element's atoms, and its marks are the means around their 10% and 90% points. Its count includes its share of the bonds, so a formally empty shell has one too.", "Energies are from the Fermi level, and states are counted down to −12 eV, or −17 for Ce 5d and Y 4d. A shell may have gaps between its marks, so its centre is a mean and needn't be a level. Weight in a distant band can pull a mark far out, and the centre too.", "Densities of states are of both spins, and are converged to about 5%, except beside narrow peaks and in dips. Those at the Fermi level are averaged over about 0.1 eV, so beside a steep edge they take in its tail.", "The rest of the states lies in shells that aren't named, such as most elements' outer s, or in no orbital, as between the atoms. Most metals' empty p shells aren't projected on, so their neighbours' counts and shares take in part of that weight.", "The d shells of Ce and Y are wide enough to take in part of the neighbours' states, so their weight in the filled states and at the Fermi level can be too high.", "These states are calculated without spin–orbit coupling, which would split Ce 4f and Pt 5d.", "The remaining notes are on the crystal's structure and ground state.", "r²SCAN leaves the 4f electron of trivalent Ce at the Fermi level, which can make an insulator a metal. A partly filled 4f shell has several states in r²SCAN, and a calculation can end in one that is up to 0.1 eV per atom above the lowest.", "r²SCAN can give a metal moments that are too large, or that the real one lacks, and can choose the wrong order."], "values": {"filled_shells": {"Ce 5d": {"electrons_per_atom": 2.3, "centre_eV": -2.85, "lower_mark_eV": -5.0, "upper_mark_eV": -0.3}, "Ce 4f": {"electrons_per_atom": 1.1, "centre_eV": -0.59, "lower_mark_eV": -3.1, "upper_mark_eV": -0.1}, "Y 4d": {"electrons_per_atom": 1.9, "centre_eV": -2.57, "lower_mark_eV": -4.9, "upper_mark_eV": -0.2}, "Pt 5d": {"electrons_per_atom": 8.9, "centre_eV": -3.48, "lower_mark_eV": -4.6, "upper_mark_eV": -2.4}}, "states_at_the_fermi_level_per_eV_per_atom": 0.92, "mean_states_per_eV_per_atom_in_ranges_from_the_fermi_level": {"−1.5 to 0 eV": 0.5, "−0.3 to 0 eV": 1.22, "0 to 0.3 eV": 0.78, "0 to 1.5 eV": 2.14}, "shares_at_the_fermi_level_percent": {"Ce 4f": 37, "Y 4d": 19, "Ce 5d": 19, "Pt 5d": 7, "the rest": 18}, "states_at_the_fermi_level_per_eV_per_atom_of_its_element": {"Ce 5d": 0.7, "Ce 4f": 1.38, "Y 4d": 0.71, "Pt 5d": 0.12}}, "structure": {"cell": {"a": 4.494, "b": 3.835, "c": 10.659}, "sites": [["Ce", "2a", 0, 0, 0], ["Y", "2b", 0.5, 0, 0.2752], ["Pt", "2a", 0, 0, 0.7279], ["Pt", "2b", 0.5, 0, 0.5494]], "relaxed_in": "r²SCAN", "starting_structure": "a calculated one from the Alexandria database"}, "ground_state": {"method": "r²SCAN", "program": "our DFT code", "energy_above_hull_meV_per_atom": 7, "magnetic_order": "antiferromagnetic"}, "notes_on_the_results": {"notes": ["Within 1.5 eV of the Fermi level the density of states, per eV and atom and averaged over about 0.1 eV, is highest (5.82) at +1.40 eV. Within 1.5 eV of the Fermi level it is lowest (0.053) at the lower end of that range."]}, "run_times": {"this_property": ["Our DFT code, r²SCAN single point with density of states (8 atoms, 280 k-points, 1,755-point k-mesh for the density of states, spin-polarised): 76 s on 16 vCPUs (AMD EPYC)."]}}